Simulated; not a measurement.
{"formula": "BaPdRhO6", "space_group": "P312", "property": "lattice thermal conductivity", "of": {"temperature_K": 300}, "method": {"name": "the phonons' Boltzmann equation with three-phonon, four-phonon and isotope scattering but none by spins, and wave-like tunnelling between branches, on forces from r²SCAN", "program": "The DFT code, phono3py 4.13 and FourPhonon 1.3, with our own scripts for the force constants", "known_error": "In our test of r²SCAN near 300 K on 44 crystals that are bonded in three dimensions, it lay typically 13% above single crystals' measured values and 50% above polycrystals', and one in ten was off by a factor of 2. None of those was a metal or a magnet, or held hydrogen."}, "notes": ["The crystal is taken as perfectly ordered, and any mixing of its elements on one kind of site, as in a solid solution, would usually lower the conductivity, and greatly if their masses differ widely.", "The conductivity is a mean over directions, for the perfect lattice as it is at 0 K, whether or not that survives to this temperature.", "The force constants were fitted to the forces in 76 randomly displaced supercells, without the long-range forces of Born charges, for which the crystal's gap in r²SCAN is too narrow.", "The forces are those of the antiferromagnetic state that was calculated, at 0 K. Heat that the spins carry is left out, and so is their scattering of phonons. That scattering would lower the lattice's part, above all where the spins are disordered. In our test at 300 K, MnF₂, MnO and MnTe, and NiO and Fe₂O₃ with a U, came out at 0.7 to 1.4 times their measured conductivities, but Cr₂O₃ at 3.4 times.", "The strongest bonds set the cubic forces' share, which says little of a loosely held atom.", "The carriers' medians are weighted by the heat that each mode carries, and that of the free path needn't be the product of the other two. These medians follow whichever modes still carry the heat, so more scattering can raise them.", "The carriers' speed along a direction is only its part that way, and the figures that name no direction are of the mean.", "Branches are counted from the lowest at each wavevector.", "The phonons' mesh has 1,089 wavevectors, and a listed mode's share of the heat is that of all its equivalent wavevectors together. The modes nearest Γ also stand for the longer waves that the mesh misses, so their shares, and those of the lowest frequencies, depend on the mesh.", "Tunnelling between branches is in the conductivity, and is left out of the shares of the heat and of the medians.", "The heat capacity and the diffusivity too are the vibrations' alone.", "Wavevectors q are in the reciprocal axes of the conventional cell.", "The remaining notes are on the crystal's structure and ground state.", "r²SCAN can choose the wrong magnetic order, or give one to a crystal that really has none."], "caution": "Some of these results are doubtful; see the notes after them.", "structure": {"cell": {"a": 5.203, "c": 5.758}, "sites": [["Ba", "1a", 0, 0, 0], ["Pd", "1d", "1/3", "2/3", 0.5], ["Rh", "1f", "2/3", "1/3", 0.5], ["O", "6l", 0.3794, 0.0074, 0.6867]], "relaxed_in": "r²SCAN", "starting_structure": "a calculated one from the Alexandria database"}, "values": {"conductivity_W_per_m_K": 5.5, "conductivity_by_axis_W_per_m_K": {"a": 6.8, "b": 6.8, "c": 2.9}, "isotopically_pure_conductivity_W_per_m_K": 5.5, "conductivity_in_100_nm_grains_W_per_m_K": 4.5, "conductivity_by_axis_within_one_100_nm_grain_W_per_m_K": {"a": 5.7, "b": 5.7, "c": 2.2}, "frequency_below_which_heat_is_carried_in_100_nm_grains_cm-1": {"50%": 86, "90%": 272}, "percent_of_heat_by_the_lowest_three_branches_in_100_nm_grains": 50, "lattice_thermal_diffusivity_mm2_per_s": 2.6, "isochoric_heat_capacity_MJ_per_m3_K": 2.12, "heat_carriers": {"median_free_path_nm": 13, "median_speed_km_per_s": 2.5, "median_lifetime_ps": 6.6, "percent_of_heat_capacity_that_carries_half_the_heat": 5.7}, "heat_carriers_along_the_best_direction": {"median_speed_km_per_s": 2.0, "median_lifetime_ps": 5.7, "percent_of_heat_capacity_that_carries_half_the_heat": 3.5}, "heat_carriers_along_the_worst_direction": {"median_speed_km_per_s": 1.7, "median_lifetime_ps": 11, "percent_of_heat_capacity_that_carries_half_the_heat": 0.8}, "frequency_below_which_heat_is_carried_cm-1": {"50%": 70, "90%": 258}, "percent_of_heat_by_frequency_cm-1": {"0 to 50": 30, "50 to 100": 30, "100 to 150": 10, "150 to 200": 12, "200 to 250": 6, "250 to 300": 8, "over 300": 4}, "percent_of_heat_by_branch": {"1": 18, "2": 21, "3": 17, "4": 3, "5": 2, "6": 9, "7 to 27": 30}, "modes_that_carry_the_most_heat": [{"branch": 3, "at": "q = (1/11, 0, 0)", "equivalent_wavevectors": 6, "frequency_cm-1": 37, "speed_km_per_s": 5.2, "lifetime_ps": 34, "percent_of_heat": 5.2}, {"branch": 3, "at": "q = (1/11, 0, 1/9)", "equivalent_wavevectors": 12, "frequency_cm-1": 46, "speed_km_per_s": 4.8, "lifetime_ps": 12, "percent_of_heat": 2.7}, {"branch": 2, "at": "q = (1/11, 0, 1/9)", "equivalent_wavevectors": 12, "frequency_cm-1": 24, "speed_km_per_s": 2.6, "lifetime_ps": 35, "percent_of_heat": 2.4}, {"branch": 1, "at": "q = (1/11, 0, 1/9)", "equivalent_wavevectors": 12, "frequency_cm-1": 23, "speed_km_per_s": 2.8, "lifetime_ps": 20, "percent_of_heat": 1.5}, {"branch": 3, "at": "q = (0, 0, 1/9)", "equivalent_wavevectors": 2, "frequency_cm-1": 29, "speed_km_per_s": 4.3, "lifetime_ps": 40, "percent_of_heat": 1.5}, {"branch": 2, "at": "q = (1/11, 1/11, 0)", "equivalent_wavevectors": 6, "frequency_cm-1": 32, "speed_km_per_s": 2.7, "lifetime_ps": 35, "percent_of_heat": 1.1}, {"branch": 3, "at": "q = (1/11, 0, 2/9)", "equivalent_wavevectors": 12, "frequency_cm-1": 62, "speed_km_per_s": 3.5, "lifetime_ps": 8.9, "percent_of_heat": 0.9}, {"branch": 2, "at": "q = (1/11, 0, 0)", "equivalent_wavevectors": 6, "frequency_cm-1": 21, "speed_km_per_s": 3.0, "lifetime_ps": 15, "percent_of_heat": 0.8}], "heat_capacity_weighted_anharmonic_linewidth_percent_of_frequency": 1.2, "cubic_forces_at_classical_thermal_displacements_percent_of_harmonic": 15, "four_phonon_percent_of_heat_carrying_phonons_scattering": 8, "tunnelling_percent_of_conductivity": 3}, "ground_state": {"method": "r²SCAN", "program": "dft", "energy_above_hull_meV_per_atom": 95, "magnetic_order": "antiferromagnetic"}, "notes_on_the_results": {"notes": ["The conductivity would be 9% higher without four-phonon scattering, and 1% lower in the relaxation-time approximation.", "Our own correction for the longest sound waves, which phono3py's mesh samples poorly, gives 6% of the conductivity.", "The grains' walls are taken to scatter every phonon. The conductivity in grains includes 0.18 W/(m K) of tunnelling, which was calculated again with the walls' scattering added to the modes' widths. The values by axis within one grain include tunnelling.", "Tunnelling isn't calculated again for the mean values without four-phonon scattering and with one isotope of each element, but is held at 0.18 W/(m K).", "By the fitted force constants, the lowest optical mode at Γ is 92 cm⁻¹, moving the atoms mostly perpendicular to c, with 69% of its kinetic energy on Ba, 11% on Pd, 10% on O and 10% on Rh; and the lowest mode of the waves that double the cell, at L, is 35 cm⁻¹, moving the atoms mostly perpendicular to c, with 44% of its kinetic energy on Ba, 24% on O, 17% on Pd and 16% on Rh. Under 40 cm⁻¹ the fit can be off by tens of cm⁻¹, and can hide a weak instability. A mode can be low because its atoms are heavy, so these shares needn't show which atom is held most loosely.", "A separate calculation of its harmonic spectrum, by frozen waves, found no imaginary mode at its own wavevectors.", "The remaining notes are on the crystal's structure and ground state.", "Without a U, the gap in r²SCAN of a compound with moments on an open d shell can be several times too narrow.", "The ground state leaves out spin–orbit coupling, which is strong on Rh, and can change or remove the moments, and with them the order and any gap."]}, "run_times": {"this_property": ["Drawing of randomly displaced supercells: 2 s on 4 vCPUs (AMD EPYC).", "r²SCAN single point, 82 runs (spin-polarised): from 34 s (54 atoms, 18 k-points) to 6.3 min (90 atoms, 30 k-points) on 16 vCPUs, summing to 3.0 h.", "phono3py and FourPhonon, phonon Boltzmann transport with three-phonon scattering and randomly sampled four-phonon processes, after a fit of force constants to given forces (9 atoms, 1,089 three-phonon q-points): 4.1 min on 16 vCPUs (AMD EPYC).", "Together these used 49 vCPU-hours."]}}